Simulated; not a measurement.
{"formula": "CsBaTaS4", "space_group": "P2_1/m", "property": "orbital make-up of the electronic states", "method": {"name": "r²SCAN+rVV10, with Löwdin's projections of the states", "program": "our DFT code", "known_error": "In our tests on 61 crystals, our DFT code and VASP agreed within 0.05 eV on a centre and 1 point on a share nine times in ten, but another choice of orbitals often changes a share by 10 to 60% of itself, and typically moves a centre by 0.1 eV, or by 0.3 for an early metal's d and 0.7 for a metal's p."}, "notes": ["Our DFT code projects the states on free atoms' orbitals, made orthogonal by Löwdin's method, and our own script averages over energy, so counts and shares are approximate.", "A shell's centre is the mean energy of the middle 80% of its filled states, over all its element's atoms, and its marks are the means around their 10% and 90% points. Its count includes its share of the bonds, so a formally empty shell has one too.", "Energies are from the valence-band top, and states are counted down to −17 eV. A shell may have gaps between its marks, so its centre is a mean and needn't be a level. Weight in a distant band can pull a mark far out, and the centre too.", "The shares of the highest filled and the lowest empty state are means over any states that are degenerate with them. Those within 0.3 eV can differ, since a flatter band nearby can outweigh that state.", "The rest of the states lies in shells that aren't named, such as most elements' outer s, or in no orbital, as between the atoms. Most metals' empty p shells aren't projected on, so their neighbours' counts and shares take in part of that weight.", "The empty d shell of Ba is projected on for the shares, and not for the counts.", "The empty d shell of Cs isn't projected on, so the other atoms' shares take in part of that weight.", "The d shell of Ba is wide enough to take in part of the neighbours' states, so its weight in the filled states can be too high.", "These states are calculated without spin–orbit coupling, which would split Ba 5p, Cs 5p and Ta 5d.", "The remaining notes are on the crystal's structure and ground state.", "The gap in r²SCAN+rVV10 is typically 20 to 30% too narrow, by our tests."], "caution": "The crystal's structure or ground state is in some doubt; see the notes after the results.", "structure": {"cell": {"a": 7.05, "b": 7.027, "c": 9.636, "beta": 108.9}, "sites": [["Cs", "2e", 0.1905, 0.25, 0.4234], ["Ba", "2e", 0.2734, 0.25, 0.96], ["Ta", "2e", 0.6919, 0.25, 0.8037], ["S", "2e", 0.8705, 0.25, 0.0473], ["S", "2e", 0.9006, 0.25, 0.6675], ["S", "4f", 0.5144, 0.006, 0.2421]], "relaxed_in": "r²SCAN+rVV10", "starting_structure": "a calculated one from the Alexandria database"}, "values": {"filled_shells": {"Cs 5p": {"electrons_per_atom": 6.0, "centre_eV": -7.13, "lower_mark_eV": -7.2, "upper_mark_eV": -7.0}, "Ba 5p": {"electrons_per_atom": 6.0, "centre_eV": -11.79, "lower_mark_eV": -12.4, "upper_mark_eV": -10.8}, "Ta 5d": {"electrons_per_atom": 3.7, "centre_eV": null, "lower_mark_eV": null, "upper_mark_eV": -1.7}, "S 3p": {"electrons_per_atom": 4.8, "centre_eV": -1.49, "lower_mark_eV": -2.7, "upper_mark_eV": -0.4}}, "shares_within_0.3_eV_of_the_valence_band_top_percent": {"S 3p": 94, "Ba 5d": 2, "Ta 5d": 1, "the rest": 2}, "shares_within_0.3_eV_of_the_conduction_band_bottom_percent": {"Ta 5d": 54, "S 3p": 22, "Ba 5d": 13, "the rest": 12}, "shares_of_the_highest_filled_state_percent": {"S 3p": 96, "Ba 5d": 1, "Ta 5d": 1, "the rest": 2}, "shares_of_the_lowest_empty_state_percent": {"Ta 5d": 60, "S 3p": 18, "Ba 5d": 10, "the rest": 12}}, "ground_state": {"method": "r²SCAN+rVV10", "program": "our DFT code", "energy_above_hull_meV_per_atom": 22, "magnetic_order": "none"}, "notes_on_the_results": {"notes": ["Part of Ta 5d lies far down, among the s bands, which pull its lower mark down to −8.6 eV, and can pull its centre too, which comes out at −2.53 eV, so neither is given as a value.", "The highest energy at which Cs 5p holds most of the states is −6.98 eV, and the next band begins 3.80 eV above that. The highest energy at which Ba 5p holds most of the states is −11.63 eV, with no empty range between that and the next filled states.", "The remaining notes are on the crystal's structure and ground state.", "The crystal lies 22 meV per atom above another structure of this formula, one built by analogy with a form of RbBaTaS₄, in space group Pnma."]}, "run_times": {"this_property": ["Our DFT code, r²SCAN+rVV10 single point with density of states, 2 runs (14 atoms, 48 k-points, 432-point k-mesh for the density of states): 24 to 55 s each on 16 vCPUs.", "Of these, the runs added for the analysis of the shells (methods run: r²SCAN+rVV10) used 15 vCPU-minutes.", "Of these, the runs added for the analysis of the band edges (methods run: r²SCAN+rVV10) used 6.4 vCPU-minutes.", "A calculation may also rest on runs that weren't added for it."]}}